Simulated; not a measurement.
{"formula": "Ca3Cr2Si3O12", "space_group": "Ia-3d", "property": "the elastic constants, and the bulk, shear and Young's moduli, in HSE06", "method": {"name": "small strains in HSE06, starting from the crystal as relaxed in HSE06", "program": "dft", "run_in": "HSE06", "as_run": ["The DFT code strained the relaxed crystal in HSE06. Its stresses aren't corrected for its coarse k-mesh, since we make no such correction for a magnetic insulator."], "in_general": "The crystal is relaxed in HSE06, with D3 dispersion if its ground state is in HSE06+D3 or has layers, chains or molecules, and strained slightly along each independent direction, in its magnetic order. Each cell's atoms are relaxed on a coarse k-mesh, and r²SCAN's change of stress on a fine one corrects for that, except in magnetic, correlated or nearly gapless insulators. The moduli are Hill's means at 0 K. The DFT code relaxes the crystal and each strained cell's atoms, and gives the stresses. Our own scripts combine them and fit the constants."}, "notes": ["The DFT code strained the relaxed crystal in HSE06. Its stresses aren't corrected for its coarse k-mesh, since we make no such correction for a magnetic insulator."], "structure": {"cell": {"a": 12.002}, "sites": [["Ca", "24c", 0.125, 0, 0.25], ["Cr", "16a", 0, 0, 0], ["Si", "24d", 0.375, 0, 0.25], ["O", "96h", 0.0391, 0.047, 0.6543]], "relaxed_in": "HSE06", "starting_structure": "a measured one from the Crystallography Open Database"}, "values": {"bulk_modulus_in_HSE06_in_GPa": 160, "shear_modulus_in_HSE06_in_GPa": 96, "Young's_modulus_in_HSE06_in_GPa": 240}, "notes_on_the_results": {"notes": ["Elastic constants in GPa (atoms relaxed under strains of about 1%): C₁₁ = 309, C₁₂ = 85.0, C₄₄ = 86.8.", "A polycrystal, by Hill's mean: bulk modulus 160 GPa, shear modulus 96.1 GPa, Young's modulus 240 GPa, Poisson's ratio 0.25."]}, "run_times": {"this_calculation": ["HSE06 relaxation in a fixed cell for the elastic constants, 3 runs (80 atoms, 2 k-points, spin-polarised): from 54 s (2 steps) to 67 s (5 steps) on 16 vCPUs (AMD EPYC), summing to 3.0 min."]}}